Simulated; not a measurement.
{"material": "amorphous As₃₀Se₄₅Te₂₅", "nominal_atomic_percent": {"As": 30.0, "Se": 45.0, "Te": 25.0}, "how_its_cells_were_made": "A learned potential (a NEP) cooled 6 melts of about 100 atoms (starting temperature 1200 K) at 0.7 K/ps, under 0.3 GPa, and another, PET-MAD, annealed them. VASP, in r²SCAN+rVV10 without spin, then relaxed each glass's atoms and volume at 0 K. The melts were cooled under a load, which was chosen to bring six trial glasses near their measured densities. So fast a quench leaves more disorder than a real glass has, and the composition may really crystallise or unmix.", "cell": "Number 6 of 6. One cell's values scatter about the glass's.", "atoms_in_the_cell": {"As": 30, "Se": 45, "Te": 25}, "structure": {"method": "A learned potential's quench, last relaxed in r²SCAN+rVV10 by our DFT code.", "cubic_cell_side_angstrom": 14.739, "positions_angstrom": {"As": [[2.04, 3.89, 9.56], [5.03, 10.66, 13.32], [1.09, 1.14, 11.84], [13.16, 5.63, 4.4], [12.66, 3.08, 7.21], [6.0, 1.84, 10.14], [0.26, 9.45, 9.78], [8.75, 4.76, 1.59], [4.12, 11.73, 3.5], [8.97, 7.15, 7.64], [12.48, 13.38, 12.87], [10.89, 9.9, 11.98], [5.13, 6.48, 6.19], [13.52, 11.95, 11.08], [10.42, 2.76, 3.34], [9.53, 1.49, 11.95], [11.61, 5.72, 14.51], [1.08, 10.76, 6.57], [12.89, 3.29, 10.75], [1.07, 5.37, 2.55], [3.84, 8.39, 10.72], [2.36, 9.13, 0.15], [6.01, 5.68, 9.67], [6.97, 13.69, 12.56], [5.04, 12.57, 6.7], [8.37, 4.82, 12.81], [14.43, 7.29, 12.78], [10.58, 10.51, 6.11], [4.93, 1.19, 5.02], [10.29, 10.8, 2.33]], "Se": [[10.89, 8.55, 7.49], [6.29, 0.31, 3.21], [6.17, 11.63, 4.78], [12.82, 7.92, 14.44], [9.82, 3.36, 0.04], [1.43, 5.41, 0.17], [14.15, 2.3, 8.99], [10.35, 6.59, 1.64], [1.02, 9.3, 12.85], [5.44, 7.91, 8.92], [3.13, 7.55, 5.42], [11.7, 11.31, 13.82], [8.56, 10.5, 11.74], [9.31, 13.83, 11.87], [11.16, 4.42, 5.03], [2.18, 8.21, 8.98], [1.69, 12.15, 8.53], [7.17, 5.76, 14.73], [12.51, 7.96, 4.1], [9.35, 9.61, 4.24], [7.33, 6.65, 11.35], [1.89, 2.92, 2.72], [3.06, 11.41, 14.65], [14.5, 2.69, 5.65], [14.71, 3.22, 12.37], [11.47, 11.25, 10.09], [4.59, 8.41, 14.06], [11.64, 1.21, 10.74], [5.88, 0.08, 6.94], [10.27, 6.29, 12.58], [5.74, 14.25, 10.59], [14.05, 9.42, 7.56], [3.1, 12.99, 5.29], [13.36, 7.9, 10.67], [3.18, 3.84, 7.43], [13.48, 4.75, 2.18], [6.95, 0.98, 13.82], [0.71, 0.32, 0.52], [6.64, 8.07, 5.24], [6.47, 2.99, 5.44], [2.64, 1.61, 10.03], [12.32, 1.33, 2.91], [8.34, 2.25, 9.94], [14.06, 12.04, 5.49], [4.2, 10.76, 11.03]], "Te": [[3.71, 7.11, 2.86], [4.22, 2.97, 1.86], [4.67, 13.69, 1.8], [2.79, 1.13, 13.87], [0.33, 12.79, 3.3], [5.52, 4.99, 3.87], [9.52, 13.06, 3.39], [8.65, 11.85, 7.3], [14.4, 13.52, 9.17], [10.67, 14.71, 1.52], [8.0, 11.01, 1.03], [5.43, 2.75, 12.56], [12.98, 5.66, 7.82], [1.23, 4.78, 6.05], [0.1, 12.92, 14.03], [14.42, 10.55, 1.69], [9.35, 1.45, 5.39], [3.98, 5.38, 0.23], [8.5, 6.27, 5.19], [7.98, 9.09, 13.79], [10.28, 13.88, 8.24], [11.66, 0.02, 6.04], [0.2, 8.55, 3.56], [3.87, 5.09, 11.16], [10.44, 5.38, 8.88]]}}, "density": {"method": "The volume that VASP's r²SCAN+rVV10 gave after the learned potential's quench.", "known_error": "It was about 4% under the measured density in 32 chalcogenide glasses and films.", "g_per_cm3": 4.66}, "thermal_conductivity": {"method": "Calculated by the harmonic theory of Allen and Feldman, in r²SCAN+rVV10 without spin, by our plane-wave PAW DFT code. That relaxed the cell's atoms again at its volume, to 0.003 eV/Å, and found its force constants by perturbation theory, at 300 eV and Γ. They were interpolated to 4×4×4 wavevectors. The long-ranged forces of the Born charges are left out in this cell, where the filled and empty levels at that k-point, which may be a defect's, lie within 0.5 eV, and the levels there are smeared by 0.05 eV. A mode's diffusivity sums its couplings to the others by the heat flux, and we gave that sum's delta function a Gaussian's standard deviation of 0.33 meV, which is four spacings of the lower half of the modes. The modes have Bose–Einstein statistics, and the structure is frozen at every temperature. Anharmonicity, the long free paths of sound waves, any electrons' heat and a film's interfaces are left out.", "known_error": "It usually reads low, and it failed its check on changes. For about 35 chalcogenide glasses and films at room temperature, it gave a median of about 0.75 of the measured value, and 0.6 to 1.15 for eight in ten. Most bulk selenides read about 0.7, as did Ge₂Sb₂Te₅, the best-measured film, while one laboratory's films and two Te-rich glasses mostly read high. It followed the changes among bulk Ge–Ga–Se glasses, but among like tellurides it did worse than assuming none. Other temperatures are unchecked, and many such glasses soften or crystallise below 600 K.", "at_300_k_w_per_m_k": 0.124, "along_x_y_and_z_at_300_k_w_per_m_k": [0.137, 0.114, 0.12], "by_temperature_w_per_m_k": {"100 K": 0.115, "150 K": 0.12, "200 K": 0.122, "250 K": 0.123, "300 K": 0.124, "400 K": 0.124, "500 K": 0.125, "600 K": 0.125}}, "run_times": ["r²SCAN+rVV10 relaxation, perturbation theory and Allen–Feldman sums in our DFT code (100 atoms): 1,094 s on 16 vCPUs (AMD EPYC)."]}